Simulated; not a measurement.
{"material": "amorphous Hf₅₁Ti₂₅Al₂₄ oxide", "family": "amorphous high-κ oxides", "design": {"base": "Hf", "second": "Al", "second_percent": 24, "third": "Ti", "third_percent": 25, "fourth": null, "fourth_percent": 0, "nitrogen": 0}, "nominal_atomic_percent": {"Al": 8.33, "Hf": 17.71, "O": 65.28, "Ti": 8.68}, "method": "One cell of this glass, which learned potentials quenched from the melt and DFT then relaxed. One cell's values scatter about the glass's. Springs kept the hot anions from pairing. So fast a quench leaves more disorder than a real glass has, and the composition may really crystallise or unmix. VASP then calculated the cells in r²SCAN+rVV10 at one k-point, without spin. A cell counts as relaxed if no force is over 0.15 eV/Å. A learned potential proposes how the ions follow a strain or a field, and directions in which it slides are pinned. That can leave one cell's modulus a fifth too high. The moduli are Voigt's averages, an upper bound. Neighbours are counted within 1.32 times the cation's usual distance to its three nearest anions, and their means are over the cations. The mean bond length averages each kind of bond's median. The formation energy is from the elements' crystals and molecules, whose runs had their own cutoff and k-meshes, with no correction. The electrons' responses are plain r²SCAN's. The spectrum is of independent electrons on a finer mesh, with the empty bands raised by HSE06's shift. Tauc's line is fitted where α is 30,000 to 200,000 per cm, and no gap is given where it ends well below the cells' lowest transitions. The index is at 633 nm, from ε∞ in a finite field, with that spectrum's dispersion.", "check_against_measurements": {"summary": "Against measurements on dense films and bulk glasses of oxides and oxynitrides, this method's mean error, and its root-mean-square error in a change, were: density 1% low and 5% (45 cases); Young's modulus 18% low and 21% (29 cases); index 1% high and 3% (34 cases); dielectric constant κ 3% low and 37% (76 cases); Tauc gap 13% low and 23% (31 cases, and 1 with no value). Over amorphous materials of all sorts, they were 1% high and 2% for 50 bond lengths, and 1% high and 13% for 53 coordination numbers. No formation energy or thermal conductivity was compared.", "properties": {"density": {"bar": "met", "least_change_taken_as_resolved": "12%"}, "Young's modulus": {"bar": "missed, with an error in a change of 21% (23% among films), against a bar of 11% and 64% for predicting no change", "least_change_taken_as_resolved": "26%"}, "refractive index": {"bar": "missed, with an error in a change of 4.1% among films, against a bar of 3.5% and 19% for predicting no change", "least_change_taken_as_resolved": "7%"}, "dielectric constant κ": {"bar": "missed, with an error in a change of 37% (45% among films), against a bar of 15% and 90% for predicting no change", "least_change_taken_as_resolved": "57%"}, "Tauc gap": {"bar": "missed, with an error in a change of 23%, against a bar of 9% and 39% for predicting no change", "least_change_taken_as_resolved": "26%"}, "mean bond length": {"bar": "missed, with an error in a change of 2.7% among films, against a bar of 2% and 22% for predicting no change", "least_change_taken_as_resolved": "4%"}, "mean coordination number": {"bar": "missed, with an error in a change of 13% (15% among films), against a bar of 10% and 69% for predicting no change", "least_change_taken_as_resolved": "17%"}}}, "atoms_in_the_cell": {"Al": 8, "Hf": 18, "O": 66, "Ti": 9}, "density_g_per_cm3": 6.833, "youngs_modulus_gpa": 124.235, "mean_coordination": 5.829, "mean_bond_length_angstrom": 2.012, "formation_energy_ev_per_atom": -3.502, "bulk_modulus_gpa": 110.815, "shear_modulus_gpa": 47.304, "failures": [], "structure_from_the_learned_potential": {"cubic_cell_side_angstrom": 10.63, "positions_angstrom": {"Al": [[3.309, 9.157, 1.326], [6.765, 4.898, 2.434], [3.487, 7.007, 10.209], [5.862, 8.06, 10.391], [1.839, 6.274, 5.011], [7.919, 10.238, 0.423], [9.402, 2.546, 1.898], [4.127, 4.878, 1.695]], "Hf": [[1.402, 4.287, 0.449], [8.751, 8.285, 8.694], [5.162, 4.256, 5.658], [9.879, 3.854, 5.042], [2.406, 3.406, 4.157], [4.761, 7.391, 4.13], [2.719, 10.473, 3.858], [9.797, 6.807, 2.832], [2.689, 8.312, 7.113], [10.16, 1.402, 9.811], [3.546, 3.156, 8.632], [7.823, 0.965, 6.779], [10.52, 8.625, 5.51], [6.115, 1.955, 3.868], [0.691, 0.853, 6.366], [8.988, 5.256, 0.202], [4.428, 1.073, 6.386], [6.759, 2.518, 0.309]], "O": [[2.601, 0.6, 5.77], [3.343, 5.197, 5.003], [3.776, 0.141, 0.49], [5.376, 6.475, 9.767], [10.165, 8.039, 1.279], [3.146, 5.476, 0.339], [0.866, 2.541, 5.267], [5.026, 9.148, 9.185], [3.065, 7.661, 5.237], [3.589, 2.978, 6.596], [9.061, 7.591, 6.687], [7.465, 0.559, 4.684], [5.088, 5.972, 2.749], [9.063, 8.463, 4.017], [8.927, 2.718, 6.44], [4.39, 3.08, 4.133], [1.134, 9.466, 7.06], [7.967, 6.171, 1.891], [8.668, 1.313, 0.822], [10.282, 4.75, 7.416], [0.405, 2.387, 1.136], [4.522, 7.979, 0.809], [4.718, 0.516, 4.42], [6.359, 8.486, 4.529], [5.057, 4.593, 7.855], [2.43, 1.648, 2.936], [9.378, 2.715, 3.584], [3.506, 1.082, 8.353], [3.817, 8.891, 3.06], [7.72, 9.657, 7.577], [0.095, 8.014, 9.048], [2.572, 2.627, 10.534], [5.909, 0.471, 7.666], [8.387, 1.82, 8.631], [0.316, 5.781, 10.05], [9.864, 3.55, 9.839], [1.145, 6.871, 6.589], [6.207, 1.7, 1.991], [9.541, 10.562, 6.187], [0.709, 7.345, 4.061], [5.925, 6.153, 5.399], [1.892, 10.079, 1.985], [7.41, 4.164, 9.504], [6.7, 3.976, 3.969], [7.497, 9.751, 2.075], [2.564, 4.218, 2.289], [6.612, 7.341, 7.609], [0.912, 4.853, 4.454], [10.483, 5.157, 1.732], [8.33, 6.409, 9.335], [6.132, 2.369, 6.055], [8.141, 3.731, 1.4], [6.535, 0.486, 10.333], [8.879, 5.734, 4.625], [9.373, 10.022, 9.911], [0.847, 10.077, 4.524], [7.642, 4.951, 7.036], [0.511, 1.671, 8.138], [1.975, 4.421, 8.793], [2.813, 6.976, 8.562], [7.458, 8.609, 10.333], [4.399, 9.346, 6.601], [1.035, 0.167, 10.453], [2.215, 8.223, 0.179], [5.126, 2.448, 9.71], [5.645, 4.143, 1.195]], "Ti": [[5.924, 9.109, 7.578], [0.925, 5.828, 8.31], [8.866, 3.67, 8.117], [2.075, 1.159, 1.089], [7.76, 6.424, 5.961], [7.61, 9.559, 3.792], [4.819, 0.53, 9.615], [6.441, 5.569, 8.594], [0.486, 8.895, 10.62]]}}, "structure_relaxed_by_dft": {"cubic_cell_side_angstrom": 10.611, "positions_angstrom": {"Al": [[3.32, 9.144, 1.314], [6.756, 4.877, 2.411], [3.482, 6.982, 10.199], [5.852, 8.038, 10.343], [1.852, 6.276, 5.009], [7.903, 10.205, 0.426], [9.376, 2.526, 1.903], [4.122, 4.848, 1.702]], "Hf": [[1.393, 4.278, 0.472], [8.737, 8.273, 8.679], [5.188, 4.252, 5.649], [9.856, 3.838, 5.03], [2.424, 3.385, 4.191], [4.727, 7.341, 4.134], [2.725, 10.426, 3.862], [9.772, 6.8, 2.826], [2.675, 8.312, 7.129], [10.143, 1.39, 9.801], [3.531, 3.173, 8.601], [7.803, 0.963, 6.77], [10.507, 8.597, 5.5], [6.126, 1.948, 3.846], [0.662, 0.853, 6.338], [8.968, 5.248, 0.207], [4.403, 1.094, 6.351], [6.75, 2.502, 0.283]], "O": [[2.576, 0.651, 5.731], [3.395, 5.26, 4.947], [3.771, 0.13, 0.459], [5.356, 6.449, 9.733], [10.146, 8.036, 1.276], [3.136, 5.457, 0.352], [0.83, 2.515, 5.216], [5.02, 9.112, 9.13], [3.041, 7.699, 5.239], [3.552, 3.022, 6.544], [9.048, 7.573, 6.69], [7.448, 0.551, 4.689], [5.096, 5.954, 2.734], [9.02, 8.414, 4.035], [8.926, 2.703, 6.435], [4.409, 3.072, 4.137], [1.131, 9.475, 7.043], [7.953, 6.156, 1.879], [8.644, 1.301, 0.818], [10.263, 4.751, 7.429], [0.405, 2.371, 1.16], [4.521, 7.966, 0.788], [4.715, 0.515, 4.4], [6.304, 8.489, 4.566], [5.061, 4.577, 7.83], [2.438, 1.643, 2.947], [9.301, 2.695, 3.588], [3.492, 1.107, 8.314], [3.826, 8.849, 3.042], [7.697, 9.649, 7.588], [0.11, 7.989, 9.022], [2.577, 2.624, 10.526], [5.888, 0.467, 7.627], [8.366, 1.812, 8.632], [0.299, 5.773, 10.06], [9.859, 3.531, 9.843], [1.143, 6.884, 6.584], [6.157, 1.698, 1.964], [9.503, 10.518, 6.168], [0.71, 7.311, 4.042], [5.937, 6.153, 5.39], [1.913, 10.067, 1.981], [7.408, 4.149, 9.48], [6.701, 3.975, 3.961], [7.491, 9.731, 2.085], [2.561, 4.199, 2.312], [6.601, 7.333, 7.598], [0.94, 4.834, 4.518], [10.462, 5.14, 1.753], [8.31, 6.385, 9.302], [6.123, 2.368, 6.049], [8.125, 3.715, 1.396], [6.524, 0.468, 10.294], [8.883, 5.718, 4.616], [9.356, 9.997, 9.885], [0.836, 10.051, 4.509], [7.639, 4.941, 7.007], [0.486, 1.683, 8.116], [1.961, 4.426, 8.793], [2.793, 6.949, 8.562], [7.451, 8.573, 10.326], [4.344, 9.383, 6.593], [1.04, 0.164, 10.439], [2.213, 8.202, 0.179], [5.111, 2.436, 9.672], [5.641, 4.136, 1.166]], "Ti": [[5.907, 9.095, 7.51], [0.918, 5.853, 8.325], [8.875, 3.655, 8.111], [2.078, 1.177, 1.108], [7.759, 6.416, 5.936], [7.575, 9.528, 3.805], [4.809, 0.528, 9.572], [6.448, 5.56, 8.575], [0.494, 8.886, 10.6]]}}, "run_times": ["melt and quench on the learned potential PET-MAD-S 1.6 (with VASP's single points, to correct its pressure), 6 runs (101 to 103 atoms): 4,138 to 8,704 s each on 4 vCPUs (AMD EPYC, Intel Xeon).", "r²SCAN+rVV10 relaxation in VASP, 6 runs (101 to 103 atoms): 430 to 1,367 s each on 16 vCPUs (AMD EPYC).", "r²SCAN response to a field in VASP, 4 runs (101 to 103 atoms): 898 to 1,822 s each on 16 vCPUs (AMD EPYC, Intel Xeon).", "r²SCAN+rVV10 force constants in VASP, 4 runs (101 to 103 atoms): 430 to 1,225 s each on 16 vCPUs (AMD EPYC, Intel Xeon).", "r²SCAN+rVV10 elastic constants in VASP, 5 runs (101 to 103 atoms): 969 to 1,573 s each on 16 vCPUs (AMD EPYC, Intel Xeon).", "HSE06 levels in VASP, 4 runs (101 to 103 atoms): 158 to 269 s each on 16 vCPUs (AMD EPYC, Intel Xeon).", "r²SCAN optical spectrum in VASP, 4 runs (101 to 103 atoms): 583 to 1,391 s each on 16 vCPUs (AMD EPYC, Intel Xeon).", "r²SCAN+rVV10 elastic constants in VASP, with no result: 1,074 s on 16 vCPUs (Intel Xeon)."]}